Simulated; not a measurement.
{"formula": "InBi2", "space_group": "P2_1/m", "property": "orbital make-up of the electronic states", "method": {"name": "r²SCAN+rVV10, with Löwdin's projections of the states", "program": "our DFT code", "known_error": "In our tests on 61 crystals, our DFT code and VASP agreed within 0.05 eV on a centre and 1 point on a share nine times in ten, but another choice of orbitals often changes a share by 10 to 60% of itself, and typically moves a centre by 0.1 eV, or by 0.3 for an early metal's d and 0.7 for a metal's p."}, "notes": ["Our DFT code projects the states on free atoms' orbitals, made orthogonal by Löwdin's method, and our own script averages over energy, so counts and shares are approximate.", "A shell's centre is the mean energy of the middle 80% of its filled states, over all its element's atoms, and its marks are the means around their 10% and 90% points. Its count includes its share of the bonds, so a formally empty shell has one too.", "Energies are from the Fermi level, and states are counted down to −17 eV. A shell may have gaps between its marks, so its centre is a mean and needn't be a level. Weight in a distant band can pull a mark far out, and the centre too.", "Densities of states are of both spins, and are converged to about 5%, except beside narrow peaks and in dips. Those at the Fermi level are averaged over about 0.1 eV, so beside a steep edge they take in its tail.", "The rest of the states lies in shells that aren't named, such as most elements' outer s, or in no orbital, as between the atoms.", "These states are calculated without spin–orbit coupling, which would split Bi 6p and In 5p."], "values": {"filled_shells": {"In 5s": {"electrons_per_atom": 1.4, "centre_eV": -4.83, "lower_mark_eV": -8.3, "upper_mark_eV": -1.3}, "In 5p": {"electrons_per_atom": 1.7, "centre_eV": null, "lower_mark_eV": null, "upper_mark_eV": -0.7}, "Bi 6s": {"electrons_per_atom": 1.8, "centre_eV": -10.73, "lower_mark_eV": -12.4, "upper_mark_eV": -5.8}, "Bi 6p": {"electrons_per_atom": 3.1, "centre_eV": -2.58, "lower_mark_eV": -6.3, "upper_mark_eV": -0.7}}, "states_at_the_fermi_level_per_eV_per_atom": 0.33, "mean_states_per_eV_per_atom_in_ranges_from_the_fermi_level": {"−1.5 to 0 eV": 0.54, "−0.3 to 0 eV": 0.39, "0 to 0.3 eV": 0.39, "0 to 1.5 eV": 0.42}, "shares_at_the_fermi_level_percent": {"Bi 6p": 65, "In 5p": 20, "In 5s": 8, "Bi 6s": 4, "the rest": 2}, "states_at_the_fermi_level_per_eV_per_atom_of_its_element": {"In 5s": 0.082, "In 5p": 0.2, "Bi 6s": 0.021, "Bi 6p": 0.32}}, "structure": {"cell": {"a": 4.931, "b": 4.452, "c": 8.803, "beta": 98.5}, "sites": [["In", "2e", 0.0046, 0.25, 0.1627], ["Bi", "2e", 0.5722, 0.25, 0.8695], ["Bi", "2e", 0.7875, 0.25, 0.4626]], "relaxed_in": "r²SCAN+rVV10", "starting_structure": "a calculated one from the Alexandria database"}, "ground_state": {"method": "r²SCAN+rVV10", "program": "our DFT code", "energy_above_hull_meV_per_atom": 61, "magnetic_order": "none"}, "notes_on_the_results": {"notes": ["Part of In 5p lies far down, among the s bands, which pull its lower mark down to −11.7 eV, and can pull its centre too, which comes out at −4.09 eV, so neither is given as a value.", "Within 1.5 eV of the Fermi level the density of states, per eV and atom and averaged over about 0.1 eV, is highest (0.80) at −1.40 eV. Within 1.5 eV of the Fermi level it is lowest (0.24) at +0.80 eV."]}, "run_times": {"this_property": ["Our DFT code, r²SCAN+rVV10 single point with density of states (6 atoms, 224 k-points, 1,680-point k-mesh for the density of states): 37 s on 16 vCPUs (Intel Xeon)."]}}